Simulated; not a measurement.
{"series": "Si2H6* + Cl* → SiH3SiH2* + HCl* on MnP-type RhSi(011)", "what_changes": "the layer that covers the face", "about": "These values are gathered from the members' own records, and the series may have further members that aren't given here. A pair of members is compared in the methods that have both. The methods disagree on it if two put it in opposite orders, each by more than any stated margin, and it's otherwise too close to tell if one is within that margin. Signs are counted likewise. A percentage is null where the mean size is within the margin. Agreement between methods doesn't show that they're right.", "quantities": [{"quantity": "the top above the reactants, in eV", "methods_and_checks": ["Plane-wave PAW DFT. rev-vdW-DF2 made the structures and vibrations, from starts that learned potentials proposed, and r²SCAN+rVV10, optB88-vdW and RPBE are single points on those structures. optB88-vdW is close kin to rev-vdW-DF2, so their agreement shows little. RPBE has no dispersion, so it binds large fragments too weakly, to the slab and to each other. A star marks what is adsorbed. Energies are electronic, with no zero-point energy unless they say so. PET-MAD ran with D3 dispersion. A covered cell keeps its whole layer, and no barrier to getting through that is counted. Against 15 barriers of small molecules on Ru, Rh, Ir and NiAl, derived from measurements (three are those of functionals that match molecular beams, one of them RPBE), the mean absolute error was 0.41 eV (46% of the mean size) in rev-vdW-DF2, 0.50 (55%) in r²SCAN+rVV10, 0.35 (39%) in optB88-vdW and 0.16 (18%) in RPBE. On average rev-vdW-DF2 put the 7 from the gas 0.56 eV (77%) too low, the 5 splittings on the surface 0.29 eV (31%) too low and the 3 recombinations 0.28 eV (22%) too high. In rev-vdW-DF2, 29 differences between them of over 0.2 eV (0.87 on average) were 58% off, and 86% had the right sign. So rev-vdW-DF2 missed our pass mark (0.2 eV and 25%, with differences under 50% off and 85% right in sign). RPBE met it. Trends between faces are barely tested. No measured case had a halogen, a precursor or a large ligand, or was on Mo or a silicide. That check is of clean faces. Among spectators only two values were checked, water's binding among O on Ru and CO's barrier to burning among O on Rh (with 0.44 of a layer, against the measured 0.5), and the mean absolute error was 0.18 eV (20% of the mean size) in rev-vdW-DF2, 0.33 (37%) in r²SCAN+rVV10, 0.18 (21%) in optB88-vdW and 0.27 (30%) in RPBE. These are too few for a pass."], "members": [{"member": "none", "rev-vdW-DF2": 1.47, "r²SCAN+rVV10": 1.57, "optB88-vdW": 1.54, "RPBE": 1.55}, {"member": "Cl*, 14 in the cell, or 8.8 a nm²", "note": "Its own record lists doubts.", "rev-vdW-DF2": 0.66, "r²SCAN+rVV10": 0.66, "optB88-vdW": 0.97, "RPBE": 1.55}], "agreement": {"margin": 0.05, "all methods but RPBE": {"on_each_member's_sign": {"agree": 2, "disagree": 0}, "on_each_pair's_order": {"agree": 1, "disagree": 0}}, "all methods": {"on_each_member's_sign": {"agree": 2, "disagree": 0}, "on_each_pair's_order": {"agree": 0, "disagree": 0, "too_close_to_tell": 1}}, "r²SCAN+rVV10 against rev-vdW-DF2": {"on_each_member's_sign": {"agree": 2, "disagree": 0}, "on_each_pair's_order": {"agree": 1, "disagree": 0}, "mean_difference": 0.05, "mean_absolute_difference_as_percent_of_the_mean_size": 4.7, "mean_absolute_difference_in_changes_between_members_as_percent_of_their_mean_size": 12.3}, "optB88-vdW against rev-vdW-DF2": {"on_each_member's_sign": {"agree": 2, "disagree": 0}, "on_each_pair's_order": {"agree": 1, "disagree": 0}, "mean_difference": 0.19, "mean_absolute_difference_as_percent_of_the_mean_size": 17.8, "mean_absolute_difference_in_changes_between_members_as_percent_of_their_mean_size": 29.6}, "RPBE against rev-vdW-DF2": {"on_each_member's_sign": {"agree": 2, "disagree": 0}, "on_each_pair's_order": {"agree": 0, "disagree": 0, "too_close_to_tell": 1}, "mean_difference": 0.485, "mean_absolute_difference_as_percent_of_the_mean_size": 45.5, "mean_absolute_difference_in_changes_between_members_as_percent_of_their_mean_size": 100.0}}}]}